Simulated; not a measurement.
{"formula": "Hf3Co2Cu", "space_group": "Cmmm", "property": "electric field gradients and quadrupole couplings", "method": {"name": "r²SCAN", "program": "dft", "known_error": "In our tests on 74 crystals, none a known magnet or with a U, 83 quadrupole couplings lay typically 10% from the measured ones, but small ones can be far off, and in four salts with nearly degenerate d orbitals Fe's Mössbauer splittings were mostly 1.6 to 3 times too large."}, "notes": ["The gradients are for atoms at rest. Vzz is the tensor's principal value of largest size. A coupling is the size of eQVzz/h, for the isotope's tabulated quadrupole moment Q (Stone, IAEA, INDC(NDS)-0833, 2021). A site's number counts its element's sites in the structure's order.", "Spin–orbit coupling is left out, which can move the gradients at and beside Hf. In our tests it moved some heavy elements' by next to nothing, and Bi's in Bi₂Se₃ by over half.", "The gradients are those of the magnetic state, whose order, uneven filling of the orbitals or slight distortion can give a site a gradient or an asymmetry that the structure's symmetry forbids. Where it makes a site's atoms differ, the largest is given. An NQR line leaves out the hyperfine field of that order, which would split it.", "The remaining notes are on the crystal's structure and ground state.", "r²SCAN puts the magnetic metals Cr, Fe and Co too low in energy beside many of their compounds, so one that has been made can seem unstable, most of all where that element is among its competing phases.", "r²SCAN can give a metal moments that are too large, or that the real one lacks, and can choose the wrong order."], "caution": "Some of these results are doubtful; see the notes after them.", "structure": {"cell": {"a": 4.525, "b": 13.524, "c": 3.177}, "sites": [["Hf", "2a", 0, 0, 0], ["Hf", "4i", 0, 0.3315, 0], ["Co", "4j", 0, 0.1663, 0.5], ["Cu", "2c", 0.5, 0, 0.5]], "relaxed_in": "r²SCAN", "starting_structure": "a calculated one from the Alexandria database"}, "values": {"sites": {"Hf1": {"Vzz_1e21_V_per_m2": 6.28, "asymmetry": 0.69, "isotope": "177Hf", "quadrupole_coupling_size_MHz": 512, "highest_NQR_line_MHz": 104}, "Hf2": {"Vzz_1e21_V_per_m2": -3.36, "asymmetry": 0.69, "isotope": "177Hf", "quadrupole_coupling_size_MHz": 274, "highest_NQR_line_MHz": 55.8}, "Co": {"Vzz_1e21_V_per_m2": -0.27, "asymmetry": 0.59, "isotope": "59Co", "quadrupole_coupling_size_MHz": 2.75, "highest_NQR_line_MHz": 0.567}, "Cu": {"Vzz_1e21_V_per_m2": 0.04}}}, "ground_state": {"method": "r²SCAN", "program": "dft", "energy_above_hull_meV_per_atom": 38, "magnetic_order": "ferromagnetic"}, "notes_on_the_results": {"notes": ["At Cu, a coarser mesh of k-points changes the gradient by 23%.", "By Löwdin's projections, Cu's d orbitals hold 9.63 electrons, and dxy + dx²−y² − (dxz + dyz)/2 − dz² is 0.00, with z along the axis of Vzz. These counts move charge from anions to cations, so they compare only between sites with like neighbours, and to about 0.03 electron. A positive imbalance makes Vzz more positive, but uneven p orbitals, which aren't counted, often outweigh it.", "At Hf1, Hf2 and Co, a coarser mesh of k-points may change the gradient by up to a quarter, or by 0.04 × 10²¹ V/m² where it is small.", "At Cu the asymmetry comes out as 0.69, with Vzz along c, and 63Cu's coupling and highest NQR line as 0.205 and 0.11 MHz. Only Vzz is given as a value, and it shows only that the gradient is near zero, since in a metal so small a one may be mostly the k-mesh's noise."]}, "run_times": {"this_property": ["r²SCAN single point with electric field gradients, 2 runs (6 atoms, spin-polarised): 36 s (1,920 k-points) and 1.8 min (3,888 k-points) on 16 vCPUs (AMD EPYC).", "r²SCAN single point (6 atoms, 1,152 k-points, spin-polarised): 1.9 min on 16 vCPUs (Intel Xeon).", "Together these used 69 vCPU-minutes."]}}